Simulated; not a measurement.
{"material": "amorphous SiO₂/largely crystalline HfO₂ with an oxide layer of 75% Zr and 25% Ga", "family": "dipole layers between amorphous silica and largely crystalline hafnia", "design": {"dopant": "Ga", "codopant": "Zr", "share": 75}, "added_cations_1e14_per_cm2": {"Ga": 1.81, "Zr": 5.44}, "method": "Learned potentials made this structure. NEP89 quenched the two films, and PET-MAD relaxed them, and then, with every mass set to 25 u, melted the middle of the stack at 5000 K, held it at 3200 K for 4.5 ps, cooled it to 1400 K in 9 ps and then to 100 K, and relaxed it. r²SCAN at 500 eV (PAW, Γ point, dipole correction) then relaxed it for up to 12 steps, towards 0.12 eV/Å. Atoms tagged 0 stayed where the potentials put them, and those tagged 2 moved as one body. The undoped stacks' and crystalline oxides' values were calculated beforehand in the DFT code, with the same PAW files. A threshold shift is the vacuum step of a blank, which is the same stack with a layer of HfO₂, less this stack's.", "check_against_measurements": "This method missed its check: for six elements, differences between mean shifts were 0.32 V off, where 0.25 was allowed and predicting no change gives 0.44. That supports a large change's direction, and not its size. The other quantities are unchecked. No measured shift was compared for Ga. No measured shift was compared for Zr.", "limits": "There is no silicon channel, gate metal or fixed charge, and the layer was put at the interface by hand. The potentials have no explicit long-range electrostatics. PET-MAD's energies favour large dipoles more than r²SCAN's do, so it probably exaggerates differences between layers. The slab's free faces can set its gap. The melt's height is fixed by an assumed volume for each oxide, which the added thickness mostly repeats.", "note": "This is one small glass. Its step scatters from glass to glass by 0.6 to 1.2 V, depending on the layer, so only the mean of many is a prediction. A state's shares are as the DFT code divides it among the atoms, and another division would give other shares.", "zero_of_the_shifts": "The blank only adds HfO₂ to HfO₂, which should shift nothing, yet its vacuum step lies 0.26 ± 0.05 V from that of the stack with no layer, for an unknown cause. So the zero of these shifts is unsure by about that much, and those from the blank were mostly more negative than the measured ones. This layer's mean shift is negative from the blank and positive from the stack with no layer, so the calculation doesn't show which way it moves a threshold.", "threshold_shift_of_all_cells_V": {"mean": -0.152, "standard_error": 0.068, "cells": 128, "mean_from_the_stack_with_no_layer": 0.113}, "r2SCAN": {"vacuum_step_hafnia_less_silica_eV": -2.559, "slab_gap_eV": 4.066, "highest_filled_state_shares": {"Si": 0.03, "O": 0.95, "Hf": 0.0, "Zr": 0.01, "Ga": 0.0}, "lowest_empty_state_shares": {"Si": 0.0, "O": 0.4, "Hf": 0.58, "Zr": 0.01, "Ga": 0.0}, "threshold_shift_V": 0.254, "largest_force_left_eV_per_angstrom": 0.107, "dopants": {"Ga": {"effective_coordination_number": 4.36, "oxygen_bond_angstrom": 1.89, "share_of_its_oxygens_on_Si": 0.22, "share_of_its_oxygens_on_Hf": 0.56}, "Zr": {"effective_coordination_number": 5.07, "oxygen_bond_angstrom": 2.058, "share_of_its_oxygens_on_Si": 0.5, "share_of_its_oxygens_on_Hf": 0.33}}, "Si_O_Si_bridges": 41, "oxygens_on_one_Si": 14, "O_O_bonds": 0}, "structure_from_the_learned_potentials": {"cell_angstrom": [10.5, 10.5, 29.0], "elements": "Si O Si Si Si O O Si O O Si O O O O O Si O Si O O O O Si O Si Si O O O O Si O O O Si Si Si O O O Si Si Si Si O Si O O O O O O Si O O Si O O O O O O O O O Si O O Si O O Hf Hf O O O O Hf O Hf O O O O O O O Hf O O O O Hf Hf O O O Hf Hf O O Hf Hf O O O Hf O O O O O O O Hf Hf O Hf O O O O O O O O Hf O Hf O Hf Hf O O Hf O Hf O Hf O Hf Hf O O O O O Zr Zr O O O Zr O Ga Ga Zr O O Zr O O Zr O O O", "tags": "00010100000110000111010101100011010000111011011010101100001101001110101121222121112211121121222212212221221122112221221111221112121121122122111111111111111111111111111", "positions_angstrom": [[4.517, 4.554, 6.16], [3.075, 4.313, 6.854], [4.161, 9.939, 6.177], [7.934, 6.866, 11.723], [8.043, 7.101, 6.243], [4.165, 1.001, 10.182], [4.951, 3.144, 5.504], [3.866, 0.668, 8.658], [1.1, 3.578, 8.52], [8.564, 9.489, 8.609], [5.426, 1.963, 6.521], [8.359, 10.29, 11.226], [9.587, 3.95, 13.284], [9.339, 2.092, 8.248], [1.422, 2.11, 6.413], [8.844, 5.83, 5.646], [1.598, 0.598, 6.994], [9.614, 8.491, 15.364], [4.871, 1.261, 11.598], [8.019, 7.808, 10.416], [9.036, 8.365, 6.305], [3.752, 5.574, 11.488], [6.899, 2.22, 7.086], [2.263, 5.813, 12.135], [2.257, 0.732, 8.472], [5.073, 6.41, 10.998], [8.877, 9.182, 10.191], [7.51, 6.721, 7.74], [4.508, 1.939, 7.875], [8.569, 0.456, 6.352], [2.51, 9.525, 11.469], [1.093, 8.714, 11.659], [5.689, 4.797, 7.267], [8.172, 5.756, 14.807], [2.621, 10.382, 5.958], [6.006, 6.187, 8.039], [9.541, 4.578, 6.362], [8.461, 1.982, 6.867], [5.028, 10.206, 12.137], [5.592, 5.945, 9.554], [10.492, 8.961, 10.493], [9.264, 9.726, 7.141], [4.49, 2.167, 14.213], [9.248, 4.496, 14.798], [1.624, 3.633, 6.967], [3.91, 2.044, 12.682], [0.501, 9.036, 14.732], [5.227, 0.574, 5.706], [6.415, 6.223, 11.923], [0.638, 4.596, 6.103], [3.899, 1.143, 15.403], [5.017, 7.252, 7.318], [0.48, 9.077, 13.108], [3.972, 8.989, 11.967], [9.304, 4.631, 7.996], [4.519, 5.859, 5.169], [5.155, 7.275, 5.692], [0.322, 10.137, 7.186], [1.139, 4.684, 11.831], [3.866, 8.271, 13.403], [6.736, 7.377, 5.308], [2.276, 2.971, 14.917], [4.384, 8.617, 5.271], [4.37, 9.854, 7.817], [1.582, 7.166, 11.597], [9.783, 3.491, 10.488], [10.021, 4.465, 11.78], [8.979, 3.137, 5.845], [4.613, 7.957, 10.9], [10.008, 3.449, 8.88], [2.486, 5.852, 13.757], [9.076, 5.736, 11.513], [3.646, 2.867, 22.311], [1.813, 6.365, 19.658], [8.889, 1.456, 21.825], [3.648, 1.495, 23.785], [1.898, 3.985, 22.008], [3.902, 0.08, 19.419], [0.147, 2.871, 22.306], [3.293, 5.455, 16.192], [5.386, 1.415, 19.749], [6.983, 5.366, 19.823], [5.394, 1.457, 21.825], [3.643, 6.755, 23.756], [2.589, 2.41, 17.889], [0.174, 7.833, 20.142], [7.008, 8.971, 16.573], [1.901, 9.242, 21.997], [5.404, 6.707, 19.776], [0.172, 0.045, 19.968], [7.146, 4.316, 23.829], [0.044, 5.334, 19.885], [3.642, 4.313, 23.831], [0.149, 8.125, 22.277], [5.394, 5.463, 23.394], [8.894, 3.982, 22.014], [6.684, 9.459, 14.118], [3.652, 9.551, 23.815], [8.899, 0.201, 23.402], [0.144, 9.168, 18.5], [5.394, 3.983, 22.019], [0.148, 4.316, 23.824], [7.149, 8.122, 22.281], [3.698, 4.181, 17.794], [0.145, 6.755, 23.749], [5.392, 6.71, 21.803], [1.747, 4.848, 18.181], [8.866, 6.511, 19.67], [5.403, 9.24, 22.0], [1.898, 6.715, 21.798], [1.709, 8.093, 15.26], [3.876, 5.398, 19.361], [7.143, 1.497, 23.786], [0.15, 9.553, 23.815], [0.148, 1.496, 23.776], [8.901, 1.144, 19.6], [3.65, 8.123, 22.278], [7.143, 6.756, 23.757], [7.113, 3.874, 18.511], [3.609, 2.493, 20.27], [7.075, 0.091, 19.396], [0.108, 4.89, 15.602], [8.89, 6.712, 21.799], [7.153, 9.552, 23.82], [5.313, 2.814, 18.328], [8.8, 5.111, 18.074], [0.162, 2.421, 16.72], [1.898, 5.463, 23.387], [8.899, 8.022, 18.315], [7.143, 2.869, 22.312], [0.271, 2.591, 19.819], [8.817, 1.445, 16.171], [8.896, 5.463, 23.39], [1.839, 10.399, 17.963], [7.188, 7.867, 20.186], [5.401, 0.201, 23.404], [1.902, 1.459, 21.823], [10.451, 3.917, 18.203], [8.898, 9.24, 21.998], [1.901, 0.201, 23.401], [5.398, 8.15, 18.429], [2.012, 1.329, 19.594], [3.488, 8.966, 18.295], [8.273, 7.754, 12.999], [8.661, 2.586, 18.196], [8.22, 3.459, 15.574], [9.33, 0.118, 17.802], [5.844, 4.941, 17.246], [6.273, 4.924, 15.313], [1.88, 1.441, 16.131], [6.378, 1.783, 11.604], [1.802, 7.788, 18.193], [6.898, 1.133, 16.658], [7.397, 0.47, 12.836], [4.098, 9.022, 16.348], [1.892, 4.715, 15.095], [7.2, 8.957, 18.423], [3.555, 7.377, 15.103], [5.93, 1.365, 14.153], [8.69, 0.961, 14.266], [5.74, 10.392, 15.659], [0.711, 0.052, 15.31], [7.156, 2.581, 20.201], [7.762, 7.894, 14.915], [4.924, 3.676, 14.622], [5.716, 6.769, 15.016], [3.544, 7.815, 20.146]]}, "structure_after_r2SCAN": {"cell_angstrom": [10.5, 10.5, 29.0], "elements": "Si O Si Si Si O O Si O O Si O O O O O Si O Si O O O O Si O Si Si O O O O Si O O O Si Si Si O O O Si Si Si Si O Si O O O O O O Si O O Si O O O O O O O O O Si O O Si O O Hf Hf O O O O Hf O Hf O O O O O O O Hf O O O O Hf Hf O O O Hf Hf O O Hf Hf O O O Hf O O O O O O O Hf Hf O Hf O O O O O O O O Hf O Hf O Hf Hf O O Hf O Hf O Hf O Hf Hf O O O O O Zr Zr O O O Zr O Ga Ga Zr O O Zr O O Zr O O O", "tags": "00010100000110000111010101100011010000111011011010101100001101001110101121222121112211121121222212212221221122112221221111221112121121122122111111111111111111111111111", "positions_angstrom": [[4.517, 4.554, 6.16], [3.075, 4.313, 6.854], [4.161, 9.939, 6.177], [8.022, 6.766, 11.694], [8.043, 7.101, 6.243], [4.174, 0.95, 10.189], [4.951, 3.144, 5.504], [3.866, 0.668, 8.658], [1.1, 3.578, 8.52], [8.564, 9.489, 8.609], [5.426, 1.963, 6.521], [8.417, 10.137, 11.227], [9.666, 3.817, 13.267], [9.339, 2.092, 8.248], [1.422, 2.11, 6.413], [8.844, 5.83, 5.646], [1.598, 0.598, 6.994], [9.672, 8.321, 15.356], [4.909, 1.17, 11.584], [8.093, 7.679, 10.367], [9.036, 8.365, 6.305], [3.858, 5.432, 11.505], [6.899, 2.22, 7.086], [2.347, 5.658, 12.091], [2.257, 0.732, 8.472], [5.157, 6.296, 11.003], [8.928, 9.066, 10.147], [7.51, 6.721, 7.74], [4.508, 1.939, 7.875], [8.569, 0.456, 6.352], [2.545, 9.389, 11.437], [1.15, 8.531, 11.587], [5.689, 4.797, 7.267], [8.243, 5.603, 14.775], [2.621, 10.382, 5.958], [6.006, 6.187, 8.039], [9.541, 4.578, 6.362], [8.461, 1.982, 6.867], [5.044, 10.111, 12.119], [5.637, 5.869, 9.548], [10.542, 8.813, 10.437], [9.264, 9.726, 7.141], [4.553, 1.995, 14.214], [9.304, 4.336, 14.777], [1.624, 3.633, 6.967], [3.972, 1.949, 12.687], [0.567, 8.8, 14.674], [5.227, 0.574, 5.706], [6.517, 6.097, 11.902], [0.638, 4.596, 6.103], [3.93, 0.943, 15.348], [5.017, 7.252, 7.318], [0.52, 8.792, 13.052], [4.008, 8.874, 11.946], [9.304, 4.631, 7.996], [4.519, 5.859, 5.169], [5.155, 7.275, 5.692], [0.322, 10.137, 7.186], [1.225, 4.524, 11.8], [3.902, 8.154, 13.381], [6.736, 7.377, 5.308], [2.319, 2.839, 14.984], [4.384, 8.617, 5.271], [4.37, 9.854, 7.817], [1.692, 7.0, 11.494], [9.785, 3.428, 10.485], [10.102, 4.36, 11.776], [8.979, 3.137, 5.845], [4.694, 7.842, 10.914], [10.008, 3.449, 8.88], [2.533, 5.693, 13.718], [9.215, 5.68, 11.561], [3.668, 2.513, 22.224], [1.849, 6.06, 19.562], [8.912, 1.102, 21.739], [3.67, 1.14, 23.699], [1.921, 3.63, 21.922], [3.957, -0.216, 19.303], [0.17, 2.516, 22.22], [3.34, 5.316, 16.165], [5.415, 1.132, 19.661], [7.018, 5.05, 19.775], [5.417, 1.102, 21.738], [3.666, 6.4, 23.67], [2.617, 2.132, 17.848], [0.199, 7.504, 20.045], [7.038, 8.773, 16.526], [1.924, 8.887, 21.91], [5.427, 6.371, 19.683], [0.175, -0.296, 19.894], [7.169, 3.961, 23.743], [0.081, 5.017, 19.812], [3.665, 3.958, 23.745], [0.172, 7.77, 22.191], [5.417, 5.108, 23.308], [8.917, 3.628, 21.928], [6.704, 9.289, 14.087], [3.675, 9.196, 23.729], [8.922, -0.154, 23.316], [0.166, 8.873, 18.399], [5.417, 3.628, 21.932], [0.171, 3.961, 23.737], [7.172, 7.767, 22.195], [3.73, 3.916, 17.674], [0.168, 6.4, 23.662], [5.414, 6.355, 21.716], [1.781, 4.559, 18.087], [8.904, 6.209, 19.585], [5.426, 8.885, 21.913], [1.921, 6.36, 21.712], [1.748, 7.844, 15.231], [3.892, 5.081, 19.276], [7.166, 1.142, 23.7], [0.173, 9.198, 23.729], [0.171, 1.142, 23.69], [8.934, 0.833, 19.514], [3.673, 7.768, 22.192], [7.166, 6.401, 23.671], [7.143, 3.591, 18.441], [3.634, 2.159, 20.2], [7.098, -0.214, 19.327], [0.151, 4.71, 15.605], [8.913, 6.357, 21.713], [7.176, 9.197, 23.734], [5.318, 2.574, 18.274], [8.831, 4.836, 18.01], [0.185, 2.16, 16.65], [1.92, 5.108, 23.301], [8.913, 7.74, 18.243], [7.166, 2.514, 22.226], [0.304, 2.264, 19.748], [8.837, 1.231, 16.122], [8.918, 5.108, 23.303], [1.857, 10.113, 17.89], [7.203, 7.549, 20.102], [5.424, -0.154, 23.317], [1.925, 1.104, 21.737], [10.484, 3.635, 18.146], [8.921, 8.885, 21.911], [1.924, -0.154, 23.314], [5.417, 7.821, 18.341], [2.041, 1.022, 19.506], [3.516, 8.674, 18.217], [8.323, 7.678, 12.963], [8.709, 2.323, 18.148], [8.28, 3.284, 15.538], [9.363, -0.144, 17.716], [5.896, 4.722, 17.203], [6.345, 4.741, 15.276], [1.922, 1.219, 16.068], [6.428, 1.661, 11.597], [1.839, 7.494, 18.112], [6.92, 0.942, 16.629], [7.426, 0.303, 12.802], [4.144, 8.826, 16.299], [1.93, 4.585, 15.079], [7.208, 8.653, 18.37], [3.621, 7.195, 15.049], [5.992, 1.211, 14.149], [8.736, 0.774, 14.224], [5.765, 10.203, 15.622], [0.826, -0.174, 15.183], [7.18, 2.266, 20.114], [7.816, 7.736, 14.875], [4.944, 3.488, 14.704], [5.772, 6.574, 14.983], [3.578, 7.492, 20.067]]}, "run_times": ["melt and quench of 2 cells with the learned potential PET-MAD, 64 runs (167 atoms): 3,161 to 8,061 s each on 4 vCPUs (AMD EPYC).", "r²SCAN relaxation, 128 runs (167 atoms): 102 to 1,540 s each on 16 vCPUs (AMD EPYC, Intel Xeon).", "HSE06 single point, 4 runs (167 atoms): 429 to 644 s each on 16 vCPUs (AMD EPYC)."]}